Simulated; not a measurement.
{"material": "amorphous SiO₂/largely crystalline HfO₂ with an oxide layer of 75% Li and 25% Th", "family": "dipole layers between amorphous silica and largely crystalline hafnia", "design": {"dopant": "Th", "codopant": "Li", "share": 75}, "added_cations_1e14_per_cm2": {"Li": 5.44, "Th": 1.81}, "method": "Learned potentials made this structure. NEP89 quenched the two films, and PET-MAD relaxed them, and then, with every mass set to 25 u, melted the middle of the stack at 5000 K, held it at 3200 K for 4.5 ps, cooled it to 1400 K in 9 ps and then to 100 K, and relaxed it. r²SCAN at 500 eV (PAW, Γ point, dipole correction) then relaxed it for up to 12 steps, towards 0.12 eV/Å. Atoms tagged 0 stayed where the potentials put them, and those tagged 2 moved as one body. The undoped stacks' and crystalline oxides' values were calculated beforehand in the DFT code, with the same PAW files. A threshold shift is the vacuum step of a blank, which is the same stack with a layer of HfO₂, less this stack's.", "check_against_measurements": "This method missed its check: for six elements, differences between mean shifts were 0.32 V off, where 0.25 was allowed and predicting no change gives 0.44. That supports a large change's direction, and not its size. The other quantities are unchecked. No measured shift was compared for Li. No measured shift was compared for Th.", "limits": "There is no silicon channel, gate metal or fixed charge, and the layer was put at the interface by hand. The potentials have no explicit long-range electrostatics. PET-MAD's energies favour large dipoles more than r²SCAN's do, so it probably exaggerates differences between layers. The slab's free faces can set its gap. The melt's height is fixed by an assumed volume for each oxide, which the added thickness mostly repeats.", "note": "This is one small glass. Its step scatters from glass to glass by 0.6 to 1.2 V, depending on the layer, so only the mean of many is a prediction. A state's shares are as the DFT code divides it among the atoms, and another division would give other shares.", "zero_of_the_shifts": "The blank only adds HfO₂ to HfO₂, which should shift nothing, yet its vacuum step lies 0.26 ± 0.05 V from that of the stack with no layer, for an unknown cause. So the zero of these shifts is unsure by about that much, and those from the blank were mostly more negative than the measured ones.", "threshold_shift_of_all_cells_V": {"mean": -0.895, "standard_error": 0.072, "cells": 128, "mean_from_the_stack_with_no_layer": -0.631}, "r2SCAN": {"vacuum_step_hafnia_less_silica_eV": 0.145, "slab_gap_eV": 4.091, "highest_filled_state_shares": {"O": 0.95, "Si": 0.0, "Hf": 0.05, "Li": 0.0, "Th": 0.0}, "lowest_empty_state_shares": {"O": 0.66, "Si": 0.24, "Hf": 0.04, "Li": 0.03, "Th": 0.03}, "threshold_shift_V": -1.772, "largest_force_left_eV_per_angstrom": 0.178, "dopants": {"Li": {"effective_coordination_number": 3.09, "oxygen_bond_angstrom": 1.998, "share_of_its_oxygens_on_Si": 0.41, "share_of_its_oxygens_on_Hf": 0.71}, "Th": {"effective_coordination_number": 5.06, "oxygen_bond_angstrom": 2.283, "share_of_its_oxygens_on_Si": 0.5, "share_of_its_oxygens_on_Hf": 0.5}}, "Si_O_Si_bridges": 42, "oxygens_on_one_Si": 12, "O_O_bonds": 0}, "structure_from_the_learned_potentials": {"cell_angstrom": [10.5, 10.5, 28.0], "elements": "O O O Si O Si Si Si O O O O O O Si O Si Si O O O O O O Si O Si O O Si Si Si O Si O O O Si Si O O O O O O O O Si O O O Si O Si O O O O O O Si O Si O Si O Si O Si O Si O O O O O O O Hf O O O O O O Hf Hf Hf O Hf O Hf O O Hf O O O O O O O O O O Hf O O Hf O O O O Hf O Hf Hf O O O O Hf O Hf O O Hf O O O Hf Hf O O Hf Hf Hf Hf O Hf Hf O O Hf Li O O O O O Li O Li Th Th Li O Li Li", "tags": "101000111111111001111000110001010101111100111011101011100000001001110000112112112122122211111222121211211222112211112222212112211111212222212221111111111111111", "positions_angstrom": [[6.098, 7.637, 11.546], [4.009, 0.845, 5.658], [3.619, 3.564, 10.061], [4.506, 9.771, 5.773], [3.148, 3.468, 6.126], [2.521, 4.906, 6.722], [3.25, 5.085, 9.7], [9.364, 2.94, 9.097], [8.435, 2.788, 13.558], [0.275, 4.78, 12.762], [8.287, 5.417, 13.548], [0.955, 9.049, 12.085], [1.798, 5.226, 10.452], [10.364, 6.643, 14.668], [7.434, 4.028, 13.459], [4.399, 2.02, 8.018], [7.486, 9.611, 5.965], [4.618, 2.432, 9.542], [4.128, 2.221, 15.77], [1.782, 0.52, 10.554], [6.445, 9.635, 17.223], [7.993, 0.663, 5.824], [10.472, 0.589, 6.208], [8.596, 8.468, 5.55], [4.865, 10.26, 10.941], [9.803, 6.987, 12.094], [9.773, 7.464, 6.106], [3.448, 8.718, 5.062], [9.188, 4.302, 8.236], [4.439, 8.355, 15.243], [3.411, 1.947, 6.721], [9.884, 8.55, 11.778], [0.634, 7.739, 5.217], [0.86, 1.781, 10.987], [2.069, 1.305, 7.379], [3.555, 9.281, 11.208], [2.858, 5.16, 12.84], [9.779, 5.965, 13.315], [1.695, 4.521, 11.942], [8.446, 3.232, 10.414], [2.666, 6.396, 6.014], [0.243, 10.16, 8.604], [9.534, 8.59, 10.188], [6.108, 3.033, 9.59], [1.697, 2.881, 11.881], [9.349, 5.873, 6.034], [5.796, 9.831, 9.697], [1.978, 9.44, 10.848], [1.576, 8.358, 9.677], [8.902, 1.745, 8.102], [5.71, 10.382, 12.294], [9.834, 4.478, 6.747], [4.307, 6.085, 10.438], [6.995, 4.014, 10.494], [0.328, 2.576, 9.663], [1.863, 9.152, 6.902], [10.144, 7.732, 7.683], [6.03, 9.548, 5.192], [9.42, 3.087, 5.942], [0.948, 4.583, 6.896], [9.185, 1.55, 6.502], [3.348, 5.159, 8.079], [5.819, 6.763, 10.227], [7.209, 9.273, 7.528], [2.166, 7.961, 5.788], [4.379, 1.245, 10.587], [0.094, 8.602, 8.973], [6.904, 5.542, 10.013], [1.078, 0.036, 7.264], [4.611, 9.432, 7.371], [5.838, 8.989, 8.326], [5.655, 7.423, 8.714], [8.665, 8.858, 15.982], [2.929, 7.415, 18.726], [1.731, 3.977, 22.885], [6.595, 2.117, 16.851], [0.502, 0.393, 19.265], [4.17, 0.468, 22.935], [9.995, 7.501, 16.602], [9.605, 1.542, 16.291], [1.766, 2.23, 20.929], [7.126, 0.169, 14.572], [1.73, 0.477, 22.882], [6.983, 7.471, 22.886], [8.459, 0.872, 18.423], [5.608, 3.971, 21.412], [0.359, 3.974, 21.41], [8.276, 5.72, 22.51], [8.679, 6.577, 17.776], [6.936, 2.103, 18.849], [0.541, 3.888, 19.227], [4.427, 6.154, 18.07], [4.605, 7.834, 16.785], [4.173, 3.97, 22.936], [5.607, 0.469, 21.413], [9.42, 0.473, 22.938], [5.907, 8.04, 14.571], [1.768, 9.222, 20.928], [8.787, 9.319, 12.638], [9.423, 3.972, 22.936], [1.609, 0.52, 14.762], [0.42, 7.481, 19.29], [9.739, 2.225, 21.12], [1.603, 1.987, 17.458], [8.5, 3.546, 18.616], [8.274, 9.22, 22.511], [9.744, 9.225, 21.122], [4.491, 2.22, 21.122], [7.968, 0.193, 16.431], [5.925, 3.92, 19.287], [7.018, 5.722, 20.927], [9.742, 5.722, 21.116], [1.009, 6.046, 16.929], [5.452, 3.69, 16.222], [4.058, 9.934, 15.212], [1.454, 5.696, 18.85], [8.273, 2.222, 22.513], [4.492, 9.219, 21.12], [7.019, 9.216, 20.929], [6.982, 3.974, 22.883], [1.732, 7.471, 22.879], [5.066, 9.279, 18.506], [1.768, 5.719, 20.924], [1.579, 9.13, 18.764], [3.995, 5.157, 16.222], [4.493, 5.72, 21.12], [0.356, 0.475, 21.412], [5.607, 0.566, 19.311], [3.175, 4.723, 18.668], [6.267, 4.069, 14.544], [2.79, 0.885, 16.317], [10.24, 2.033, 18.275], [9.424, 7.47, 22.932], [3.258, 10.119, 17.971], [0.359, 7.471, 21.408], [5.611, 7.469, 21.413], [3.023, 5.719, 22.508], [3.022, 2.221, 22.511], [4.172, 7.469, 22.936], [7.58, 5.291, 18.825], [3.024, 9.218, 22.51], [7.016, 2.22, 20.93], [6.979, 0.47, 22.883], [6.904, 9.178, 13.267], [4.106, 6.702, 12.49], [5.661, 7.401, 19.22], [10.184, 1.299, 11.953], [1.258, 3.556, 15.024], [3.282, 7.597, 14.375], [6.283, 5.363, 17.285], [2.268, 9.369, 14.07], [0.791, 8.948, 16.975], [5.332, 0.855, 14.83], [0.038, 2.009, 14.248], [2.163, 5.508, 15.039], [2.43, 2.92, 19.131], [6.613, 3.933, 12.049], [6.928, 7.87, 16.438], [8.422, 1.831, 11.903]]}, "structure_after_r2SCAN": {"cell_angstrom": [10.5, 10.5, 28.0], "elements": "O O O Si O Si Si Si O O O O O O Si O Si Si O O O O O O Si O Si O O Si Si Si O Si O O O Si Si O O O O O O O O Si O O O Si O Si O O O O O O Si O Si O Si O Si O Si O Si O O O O O O O Hf O O O O O O Hf Hf Hf O Hf O Hf O O Hf O O O O O O O O O O Hf O O Hf O O O O Hf O Hf Hf O O O O Hf O Hf O O Hf O O O Hf Hf O O Hf Hf Hf Hf O Hf Hf O O Hf Li O O O O O Li O Li Th Th Li O Li Li", "tags": "101000111111111001111000110001010101111100111011101011100000001001110000112112112122122211111222121211211222112211112222212112211111212222212221111111111111111", "positions_angstrom": [[6.325, 7.528, 11.437], [4.009, 0.845, 5.658], [3.855, 3.591, 10.074], [4.506, 9.771, 5.773], [3.148, 3.468, 6.126], [2.521, 4.906, 6.722], [3.325, 5.056, 9.701], [9.387, 2.931, 9.094], [8.286, 2.276, 13.409], [0.286, 4.727, 12.545], [8.297, 4.919, 13.609], [0.912, 8.777, 12.086], [1.857, 5.113, 10.403], [10.341, 6.119, 14.732], [7.37, 3.58, 13.443], [4.399, 2.02, 8.018], [7.486, 9.611, 5.965], [4.674, 2.32, 9.566], [3.915, 1.496, 15.777], [1.761, 0.33, 10.561], [6.336, 8.799, 17.314], [7.993, 0.663, 5.824], [10.472, 0.589, 6.208], [8.596, 8.468, 5.55], [4.827, 10.161, 10.974], [9.454, 6.902, 12.324], [9.773, 7.464, 6.106], [3.448, 8.718, 5.062], [9.188, 4.302, 8.236], [4.313, 7.662, 15.241], [3.411, 1.947, 6.721], [9.79, 8.399, 11.831], [0.634, 7.739, 5.217], [0.856, 1.628, 10.913], [2.069, 1.305, 7.379], [3.546, 9.135, 11.192], [2.865, 4.758, 12.852], [9.695, 5.66, 13.318], [1.709, 4.323, 11.841], [8.503, 3.22, 10.428], [2.666, 6.396, 6.014], [0.243, 10.16, 8.604], [9.536, 8.453, 10.214], [6.233, 2.722, 9.628], [1.754, 2.715, 11.694], [9.349, 5.873, 6.034], [5.779, 9.809, 9.704], [1.961, 9.262, 10.88], [1.558, 8.27, 9.637], [8.902, 1.745, 8.102], [5.676, 10.152, 12.328], [9.834, 4.478, 6.747], [4.297, 6.122, 10.453], [6.982, 3.856, 10.491], [0.343, 2.468, 9.593], [1.863, 9.152, 6.902], [10.144, 7.732, 7.683], [6.03, 9.548, 5.192], [9.42, 3.087, 5.942], [0.948, 4.583, 6.896], [9.185, 1.55, 6.502], [3.348, 5.159, 8.079], [5.834, 6.674, 10.177], [7.209, 9.273, 7.528], [2.166, 7.961, 5.788], [4.322, 1.15, 10.607], [0.081, 8.587, 8.988], [6.772, 5.342, 9.914], [1.078, 0.036, 7.264], [4.611, 9.432, 7.371], [5.838, 8.989, 8.326], [5.655, 7.423, 8.714], [8.556, 8.033, 16.044], [2.78, 6.594, 18.666], [1.571, 3.089, 22.91], [6.36, 1.335, 16.873], [0.337, -0.467, 19.288], [4.01, -0.42, 22.96], [9.874, 6.69, 16.768], [9.429, 0.746, 16.361], [1.606, 1.342, 20.953], [7.015, -0.491, 14.7], [1.57, -0.411, 22.906], [6.822, 6.583, 22.911], [8.28, 0.056, 18.485], [5.447, 3.083, 21.437], [0.199, 3.085, 21.434], [8.116, 4.832, 22.534], [8.37, 5.823, 17.798], [6.724, 1.272, 18.863], [0.384, 3.04, 19.262], [4.25, 5.337, 18.005], [4.606, 7.026, 16.727], [4.012, 3.082, 22.961], [5.447, -0.419, 21.438], [9.26, -0.415, 22.962], [5.635, 7.495, 14.262], [1.608, 8.333, 20.952], [8.746, 9.307, 12.646], [9.263, 3.084, 22.96], [1.405, -0.194, 14.822], [0.254, 6.618, 19.252], [9.579, 1.336, 21.144], [1.426, 1.202, 17.511], [8.325, 2.728, 18.642], [8.114, 8.332, 22.536], [9.584, 8.337, 21.147], [4.331, 1.332, 21.147], [7.85, -0.674, 16.527], [5.765, 3.065, 19.341], [6.857, 4.834, 20.951], [9.582, 4.834, 21.141], [0.763, 5.112, 16.951], [5.302, 2.93, 16.148], [3.917, 9.233, 15.341], [1.313, 4.816, 18.869], [8.113, 1.334, 22.537], [4.332, 8.331, 21.144], [6.858, 8.328, 20.953], [6.822, 3.086, 22.907], [1.572, 6.582, 22.904], [4.907, 8.427, 18.543], [1.608, 4.83, 20.948], [1.449, 8.313, 18.793], [3.802, 4.365, 16.16], [4.332, 4.831, 21.144], [0.196, -0.413, 21.437], [5.438, -0.293, 19.343], [3.03, 3.88, 18.631], [6.225, 3.474, 14.551], [2.619, 0.123, 16.354], [10.053, 1.208, 18.34], [9.264, 6.582, 22.957], [3.108, 9.31, 18.018], [0.199, 6.583, 21.432], [5.45, 6.581, 21.437], [2.863, 4.831, 22.533], [2.862, 1.333, 22.536], [4.012, 6.581, 22.961], [7.379, 4.448, 18.869], [2.864, 8.33, 22.535], [6.856, 1.332, 20.954], [6.819, -0.418, 22.907], [6.793, 8.758, 13.159], [4.068, 6.217, 12.872], [5.492, 6.52, 19.227], [10.165, 1.111, 11.828], [0.804, 2.885, 14.683], [3.054, 6.917, 14.51], [6.081, 4.469, 17.317], [2.014, 8.606, 14.226], [0.667, 8.156, 17.007], [5.235, 0.136, 15.119], [-0.317, 1.123, 14.249], [1.922, 4.723, 15.013], [2.27, 2.049, 19.145], [6.56, 3.78, 12.033], [6.921, 6.989, 16.729], [8.408, 1.568, 11.694]]}, "run_times": ["melt and quench of 2 cells with the learned potential PET-MAD, 64 runs (159 atoms): 2,558 to 6,768 s each on 4 vCPUs (AMD EPYC, Intel Xeon).", "r²SCAN relaxation, 128 runs (159 atoms): 116 to 1,027 s each on 16 vCPUs (AMD EPYC, Intel Xeon).", "HSE06 single point, 4 runs (159 atoms): 545 to 753 s each on 16 vCPUs (Intel Xeon)."]}